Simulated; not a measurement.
{"formula": "TiRhSn", "space_group": "Cm", "property": "Pockels effect", "method": {"name": "r²SCAN perturbation theory for χ⁽²⁾, the Raman tensors, the Born charges and the vibrations at Γ, in a clamped cell at 0 K and at low optical frequency", "program": "The DFT code, with our own scripts for combining those by Veithen, Gonze and Ghosez's formula", "known_error": "In our tests on three crystals whose gaps in r²SCAN are under 1.5 eV, CdSe's r was 0.9 times the measured one, GaAs's 1.4 times, and CuCl's had the wrong sign."}, "notes": ["r is in Voigt's notation, with x along a, y along b and z normal to both. Symmetry gives the entries that aren't listed, and all change sign in the inverted crystal.", "Each largest value is over all polarisations of the light and directions of the field. The field's sense, which isn't given, is the one that makes r positive, and its parts' signs follow that.", "A field E changes the refractive index n by −n³rE/2.", "The electrons' and the ions' parts are given for the six largest entries only.", "The values leave out spin–orbit coupling.", "The remaining notes are on the crystal's structure and ground state.", "In an intermetallic compound, boride, carbide or silicide of a transition metal, the gap in r²SCAN can be too wide as well as too narrow."], "caution": "The crystal's structure or ground state is in some doubt; see the notes after the results.", "structure": {"cell": {"a": 7.623, "b": 4.558, "c": 7.379, "beta": 120.02}, "sites": [["Ti", "2a", 0, 0, 0], ["Ti", "2a", 0.0903, 0, 0.5103], ["Rh", "2a", 0.2863, 0, 0.9127], ["Rh", "2a", 0.3385, 0, 0.3526], ["Sn", "2a", 0.5549, 0, 0.7695], ["Sn", "2a", 0.6439, 0, 0.2819]], "relaxed_in": "r²SCAN", "starting_structure": "a calculated one from the Alexandria database"}, "values": {"largest_r_pm_per_V": 2.6, "largest_n3r_pm_per_V": 316, "largest_n3r_over_the_permittivity_along_the_field_pm_per_V": 8.41, "of_the_largest_r": {"light_polarised": "at θ = 3° from z and φ = 180° from x", "field": "at θ = 27° from z and φ = 180° from x", "electrons_part_pm_per_V": 2.08, "ions_part_pm_per_V": 0.52, "clamped_permittivity_along_the_field": 37.6, "vibrations_that_give_most": [{"frequency_cm-1": 224, "part_pm_per_V": 0.38, "kinetic_energy": "76% on Ti and 20% on Rh"}, {"frequency_cm-1": 141, "part_pm_per_V": 0.31, "kinetic_energy": "79% on Sn and 20% on Rh"}, {"frequency_cm-1": 239, "part_pm_per_V": -0.22, "kinetic_energy": "77% on Ti and 20% on Rh"}]}, "r_pm_per_V": {"r33": 2.36, "r23": 1.6, "r51": 1.14, "r42": 1.11, "r31": -1.09, "r21": 1.04, "r11": 1.02, "r53": 0.42, "r62": 0.32, "r13": -0.07}, "electrons_parts_pm_per_V": {"r33": 2.44, "r23": 0.78, "r51": 0.11, "r42": 0.8, "r31": 0.16, "r21": 0.2}, "ions_parts_pm_per_V": {"r33": -0.09, "r23": 0.82, "r51": 1.03, "r42": 0.31, "r31": -1.25, "r21": 0.84}, "refractive_indices_for_light_polarised": {"at θ = 20° from z and φ = 0° from x": 4.93, "along b": 5.001, "at θ = 70° from z and φ = 180° from x": 5.085}}, "ground_state": {"method": "r²SCAN", "program": "dft", "energy_above_hull_meV_per_atom": 9, "magnetic_order": "none"}, "notes_on_the_results": {"notes": ["The electrons' response keeps r²SCAN's own gap, which is about 0.5 eV on its k-mesh, though a mesh can miss the band edges. The cell is clamped, as above its acoustic resonances, so the part that a piezoelectric strain adds is left out.", "The product n³r is largest for about the same light and field as r.", "The ratio of n³r to the clamped permittivity along the field is largest for about the same light and field as r.", "The remaining notes are on the crystal's structure and ground state.", "Learned potentials relaxed some other structures of this formula and put them higher, and DFT didn't calculate them, so one may still be lower."]}, "run_times": {"this_property": ["r²SCAN DFPT Raman tensors and χ⁽²⁾ with their ground state (6 atoms, 75 k-points, 847-point k-mesh for the density and further k-points of its own for the field's response): 6.4 min on 16 vCPUs (AMD EPYC).", "r²SCAN DFPT Γ-point phonons, permittivity and Born charges with their ground state (6 atoms, 375 k-points, further k-points of its own for the field's response): 78 s on 16 vCPUs (AMD EPYC).", "Together these used 2.0 vCPU-hours."]}}